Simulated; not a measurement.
{"formula": "BaRh", "space_group": "Pnma", "property": "electric field gradients and quadrupole couplings", "method": {"name": "r²SCAN", "program": "dft", "known_error": "In our tests on 74 crystals, 83 quadrupole couplings of various elements lay typically 10% from the measured ones, and within 25% four times in five, though small ones can be far off."}, "notes": ["The gradients are for atoms at rest. Vzz is the tensor's principal value of largest size. A coupling is the size of eQVzz/h, for the isotope's tabulated quadrupole moment Q (Stone, IAEA, INDC(NDS)-0833, 2021)."], "caution": "Some of these results are doubtful; see the notes after them.", "structure": {"cell": {"a": 8.886, "b": 4.67, "c": 5.803}, "sites": [["Ba", "4c", 0.177, 0.25, 0.0691], ["Rh", "4c", 0.0186, 0.25, 0.555]], "relaxed_in": "r²SCAN", "starting_structure": "a calculated one from the Alexandria database"}, "values": {"sites": {"Ba": {"Vzz_1e21_V_per_m2": -7.9, "asymmetry": 0.1, "Vzz_axis": "at 31° to its shortest bond (to Rh)", "isotope": "137Ba", "quadrupole_coupling_size_MHz": 45.1, "highest_NQR_line_MHz": 22.6}, "Rh": {"Vzz_1e21_V_per_m2": 4.78, "asymmetry": 0.14}}}, "ground_state": {"method": "r²SCAN", "program": "dft", "energy_above_hull_meV_per_atom": 0, "magnetic_order": "none"}, "notes_on_the_results": {"notes": ["Among the atoms of Ba, Vzz lies along 2 different directions.", "At Rh, a coarser mesh of k-points may change the gradient by up to a quarter, or by 0.04 × 10²¹ V/m² where it is small."]}, "run_times": {"this_property": ["r²SCAN single point with electric field gradients, 2 runs (8 atoms): 23 s (792 k-points) and 37 s (1,638 k-points) on 16 vCPUs (Intel Xeon)."]}}